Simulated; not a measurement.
{"formula": "KSb2O4H2Te2", "space_group": "R-3", "property": "band gap", "method": {"name": "HSE06, without phonons or spin–orbit coupling, but for the values that name the coupling", "program": "dft", "known_error": "In our tests on 27 semiconductors to which it gave under 1 eV, HSE06 missed the measured gap by 0.2 eV on average."}, "notes": ["The change that spin–orbit coupling makes to the gap is from HSE06 made self-consistent with it.", "HSE06's band edges weren't searched for again with the coupling, so its gap with that may really be narrower.", "In our tests on 16 gaps under 4 eV, HSE06 with the coupling was 0.2 eV narrower than measured on average, and it can be 1 eV narrower in an ionic crystal.", "Coordinates of k are in the reciprocal axes of the conventional cell."], "caution": "The crystal's structure or ground state is in some doubt; see the notes after the results.", "values": {"band_gap_eV": 0.98, "gap_type": "direct", "valence_top_at": "zone-boundary point k = (0, 1, 0.5)", "conduction_bottom_at": "zone-boundary point k = (0, 1, 0.5)", "least_direct_gap_eV": 0.98, "band_gap_with_spin_orbit_eV": 0.81, "least_direct_gap_with_spin_orbit_eV": 0.81}, "structure": {"cell": {"a": 27.631, "c": 5.741}, "sites": [["K", "18f", 0.0369, 0.1424, 0.2225], ["Sb", "18f", 0.0172, 0.8025, 0.2598], ["Sb", "18f", 0.0952, 0.5604, 0.4248], ["O", "18f", 0.0288, 0.0818, 0.6661], ["O", "18f", 0.0493, 0.1846, 0.7575], ["O", "18f", 0.052, 0.8603, 0.0099], ["O", "18f", 0.0517, 0.86, 0.5104], ["H", "18f", 0.0046, 0.9364, 0.432], ["H", "18f", 0.0356, 0.12, 0.6976], ["Te", "18f", 0.0129, 0.6294, 0.3859], ["Te", "18f", 0.0202, 0.4627, 0.013]], "relaxed_in": "r²SCAN", "starting_structure": "a calculated one from the Materials Project"}, "ground_state": {"method": "r²SCAN", "program": "dft", "energy_above_hull_meV_per_atom": 0, "band_gap_eV": 0.7, "band_gap_with_spin_orbit_eV": 0.57, "magnetic_order": "none"}, "notes_on_the_results": {"notes": ["The remaining notes are on the crystal's structure and ground state.", "The ground state's band edges weren't searched for again with spin–orbit coupling, so its gap with that may be too wide."]}, "run_times": {"this_property": ["HSE06 single point with band energies (66 atoms, 5 k-points, bands at 4 k-points): 2.6 min on 32 vCPUs (Intel Xeon).", "HSE06 single point (66 atoms, 4 k-points): 62 s on 32 vCPUs (Intel Xeon).", "HSE06+SOC single point (66 atoms, 4 k-points): 6.9 min on 32 vCPUs (Intel Xeon).", "Together these used 5.6 vCPU-hours."]}}